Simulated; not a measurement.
{"formula": "Bi1.917Fe0.083S3", "space_group": "Pnma", "property": "random alloy", "of": {"alloy": "(Bi1-xFex)2S3", "x": 0.042}, "method": {"name": "r²SCAN+rVV10 on a special quasirandom cell of 60 atoms, at 0 K and without the entropy of mixing; the gap is HSE06's without spin–orbit coupling, from that cell's highest filled level to its lowest empty one", "program": "The DFT code, and icet 4.0 for the arrangement", "known_error": "In our tests on 44 magnetic insulators of 3d metals, HSE06 missed the measured gap, mostly an edge of absorption, by 0.7 eV on average, and was usually too wide."}, "notes": ["The gap is that of one small arrangement, whose outermost levels may lie on a few atoms, so it can differ in a larger cell.", "In our tests two codes' mixing energies differed by up to 1.3 meV per atom, which here would be 0.08 eV in the interaction parameter.", "Without a U, r²SCAN's gap in a compound with moments on an open d shell can be several times too narrow, or missing.", "HSE06 can hold up the moments of an open d shell, and open a false gap in a compound that is really a metal, or make a real gap far too wide.", "r²SCAN+rVV10 can choose the wrong magnetic order for an end member, or give one to a crystal that really has none.", "Spin–orbit coupling is left out, which may narrow the gap.", "The cell holds a single Fe atom, so it shows an isolated impurity and no clusters.", "Fe could take 2 kinds of site, and which it prefers wasn't sought."], "caution": "Some of these results are doubtful; see the notes after them.", "structure": {"cell": {"a": 11.407, "b": 3.979, "c": 10.979}, "sites": [[{"Bi": 0.958, "Fe": 0.042}, "4c", 0.0168, 0.25, 0.1702], [{"Bi": 0.958, "Fe": 0.042}, "4c", 0.3402, 0.25, 0.966], ["S", "4c", 0.0498, 0.25, 0.6298], ["S", "4c", 0.212, 0.25, 0.3037], ["S", "4c", 0.3789, 0.25, 0.5535]], "relaxed_in": "r²SCAN+rVV10", "starting_structure": "one between the relaxed Bi2S3 and Fe2S3, both begun in the structure of Bi2S3, which is a measured one from the Crystallography Open Database"}, "values": {"band_gap_eV": 1.58, "mixing_energy_meV_per_atom": 16.6, "interaction_parameter_eV_per_shared_site": 1.038, "formation_energy_eV_per_atom": -0.437, "net_spin_moment_μB_per_atom": 0.08, "mean_sizes_of_spin_moments_in_atomic_spheres_μB": {"Fe": 3.62}, "density_g_per_cm3": 6.68, "volume_Å3_per_atom": 24.92, "volume_above_vegards_law_percent": 0.1}, "ground_state": {"method": "r²SCAN+rVV10", "program": "dft", "energy_above_hull_meV_per_atom": 21}, "notes_on_the_results": {"notes": ["Those differ slightly, which adds to the error of any difference between the runs, and can by itself fail a check.", "Fe2S3 keeps this space group, but differs much from Bi2S3 in its atoms' places or its cell's shape, and the mixing energy and Vegard's law are taken from that form.", "Among measured and predicted phases the hull is of Bi2S3 (Pnma), Fe3S4 (Fd-3m) and FeS2 (Pnnm), and lies 4 meV per atom below those end members.", "The cell's spins were started in the antiferromagnetic order that was found for Fe2S3. No other start was tried, so a lower state may exist, and a real alloy's spins may be disordered. The mixing energy is taken from each end member's own lowest state, which for Bi2S3 has no moments.", "One atom has most of the cell's spin, so the net moment is an isolated impurity's, and tells of no order.", "The structure is the supercell's average, in Bi2S3's symmetry, and the atoms lie up to 0.72 Å from its sites. A learned potential took the relaxation's first steps, and DFT finished it.", "The formation energy is relative to rhombohedral Bi, ferromagnetic bcc Fe and orthorhombic S₈.", "The FeS₂ on the hull lies 7 meV per atom below its usual form, which is in space group Pa-3 (COD 7700358)."]}, "run_times": {"this_property": ["r²SCAN+rVV10 single point, 2 runs (20 atoms): 8 s (12 k-points) and 31 s (20 k-points, spin-polarised) on 4 vCPUs.", "r²SCAN+rVV10 relaxation (20 atoms, 20 k-points, 7 steps): 17 s on 4 vCPUs (AMD EPYC 9R45).", "r²SCAN+rVV10 relaxation (20 atoms, 90 k-points, 2 steps): 17 s on 16 vCPUs (AMD EPYC).", "r²SCAN+rVV10 single point with band energies, 3 runs (20 atoms, 20 k-points): from 5 s (bands at 22 k-points) to 8 s (bands at 59 k-points) on 16 vCPUs (AMD EPYC), summing to 20 s.", "r²SCAN+rVV10 single point with band energies, 2 runs (20 atoms, 20 k-points, bands at 10 k-points): 9 to 11 s each on 4 vCPUs (AMD EPYC).", "r²SCAN+rVV10+SOC single point with band energies, 2 runs (20 atoms, 12 k-points): 13 s (bands at 16 k-points) and 18 s (with a search for the band edges over many further k-points) on 16 vCPUs (AMD EPYC).", "The learned potential PET-OMat, first guess at the structure, which DFT may not use (20 atoms): 25 s on 4 vCPUs (AMD EPYC).", "r²SCAN+rVV10 single point, 4 runs (20 atoms, 24 k-points, spin-polarised): 24 to 39 s each on 4 vCPUs (AMD EPYC), summing to 1.9 min.", "r²SCAN+rVV10 single point, 144 runs: from 6 s (20 atoms, 96 k-points, light settings) to 2.7 min (60 atoms, 36 k-points, spin-polarised) on 16 vCPUs (AMD EPYC), summing to 63 min.", "r²SCAN+rVV10 relaxation, 56 runs: from 19 s (20 atoms, 48 k-points, spin-polarised, 4 steps) to 6.9 min (40 atoms, 72 k-points, spin-polarised, 28 steps) on 16 vCPUs (AMD EPYC), summing to 89 min.", "r²SCAN+rVV10 single point, 7 runs (20 atoms, spin-polarised, light settings): from 30 s (84 k-points) to 7.7 min (96 k-points) on 16 vCPUs (AMD EPYC), summing to 35 min.", "r²SCAN+rVV10 single point with band energies, 6 runs (spin-polarised): from 25 s (20 atoms, 96 k-points, bands at 14 k-points) to 10 min (60 atoms, 36 k-points, bands at 97 k-points) on 16 vCPUs (AMD EPYC), summing to 26 min.", "The learned potential PET-OMat, relaxations of the shaken end members, with the choice of their supercell (60 atoms): 2.3 min on 4 vCPUs (AMD EPYC).", "icet and the learned potential PET-OMat, search for a special quasirandom structure, and its relaxation to start DFT from (60 atoms): 82 s on 4 vCPUs (AMD EPYC).", "HSE06 single point with band energies (60 atoms, 4 k-points, bands at 3 k-points, spin-polarised): 4.7 min on 32 vCPUs (AMD EPYC).", "Together these used 60 vCPU-hours.", "Of these, the runs added for a random alloy's supercell (methods run: r²SCAN+rVV10, a learned potential, HSE06) used 60 vCPU-hours.", "A calculation may also rest on runs that weren't added for it.", "Its runs, timed or not, include those on its pure end members."]}}